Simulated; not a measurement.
{"formula": "K2TiPoS2", "space_group": "Cmcm", "property": "Bader charges", "method": {"name": "r²SCAN+rVV10, with Bader's analysis of the density", "program": "our DFT code", "known_error": "In our tests on over 100 crystals, our DFT code's and VASP's mean charges of an element differed by 0.01 e in the median, and by about 0.3 e at most, in perchlorates, where our DFT code's match a calculation with all the electrons."}, "notes": ["A Bader charge is not an oxidation state: in a salt it's usually smaller, and in an alloy it also counts how the atoms share the space.", "Our own script averages the atoms' charges, and gives any maximum of the density on a bond between two like atoms of a non-metal or metalloid to those atoms.", "The values leave out spin–orbit coupling.", "The remaining notes are on the crystal's structure and ground state.", "Nearly all the compounds of Po from which the hull is built are copies of like elements' compounds, so a missing competing phase is likelier than usual.", "The ground state's two gaps alone don't show whether spin–orbit coupling has inverted the bands.", "Without spin–orbit coupling, the gap in r²SCAN+rVV10 of a compound of Pb, Bi or Po can be far wider than the real one, as it is in PbTe and Bi₂Te₃.", "With spin–orbit coupling a gap in r²SCAN+rVV10 is usually too narrow, unless the bands are inverted, so it needn't be nearer the real one than the gap without."], "values": {"mean_charges_e": {"K": 0.81, "Ti": 1.72, "Po": -1.01, "S": -1.17}, "mean_basin_volumes_Å3": {"K": 21.9, "Ti": 10.4, "Po": 56.0, "S": 31.2}}, "structure": {"cell": {"a": 11.448, "b": 9.256, "c": 6.521}, "sites": [["K", "8g", 0.1726, 0.1927, 0.25], ["Ti", "4c", 0, 0.5676, 0.25], ["Po", "4c", 0, 0.8561, 0.25], ["S", "8e", 0.3578, 0, 0]], "relaxed_in": "r²SCAN+rVV10", "starting_structure": "a guess, made by putting other elements into another crystal's structure, with its cell estimated from like compounds, by learned potentials and a fit to DFT's volumes"}, "ground_state": {"method": "r²SCAN+rVV10", "program": "our DFT code", "energy_above_hull_meV_per_atom": 0, "magnetic_order": "none"}, "run_times": {"this_property": ["Our DFT code, r²SCAN+rVV10 single point with Bader charges (12 atoms, 120 k-points): 51 s on 4 vCPUs (Intel Xeon)."]}}